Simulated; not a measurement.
{"formula": "Co2FeGa", "space_group": "Fm-3m", "property": "relaxed structure and ground state", "method": {"name": "PBE0", "program": "dft", "in_general": "The crystal is relaxed with density functional theory in a plane-wave PAW code, using PBE0, a hybrid functional with a quarter of exact exchange, with spin. DFT starts from a learned potential's guess (PET-MAD or PET-OMat) where that lies near the starting structure, and from the starting structure too where the guess goes far. A few collinear magnetic orders are tried wherever a moment survives, and the relaxation keeps the starting symmetry unless such an order lowers it. All this is at 0 K, for perfectly ordered crystals, without zero-point energy, spin–orbit coupling, a Hubbard U or long-range dispersion forces. Here r²SCAN relaxes each crystal first and searches its magnetic orders. PBE0 then relaxes it again on a coarser k-mesh, and its energy is corrected to the usual mesh by the change that r²SCAN shows between the two. In HSE06, where we tested it, that leaves an error of about 2 meV per atom in an insulator, and up to 20 in a metal. Where both functionals give a crystal no moments and a gap of over 0.15 eV, and r²SCAN shows that the coarser mesh displaces its structure, that is corrected in the same way.", "caveats": ["In a magnetic alloy or element, PBE0 has several states of the d orbitals, and one of lower symmetry may lie below this one. In our tests in HSE06 one did in four of eight such metals, by 0.04 to 0.21 eV per atom. Opposed spins can themselves lower the symmetry and reach such a state, so the difference between the two orders may be off by as much.", "The hcp Co that was compared keeps the crystal's symmetry. In our tests in HSE06, a state of its d orbitals with lower symmetry lay up to 0.11 eV per atom below that, though still above fcc Co."]}, "notes": ["In a magnetic alloy or element, PBE0 has several states of the d orbitals, and one of lower symmetry may lie below this one. In our tests in HSE06 one did in four of eight such metals, by 0.04 to 0.21 eV per atom. Opposed spins can themselves lower the symmetry and reach such a state, so the difference between the two orders may be off by as much.", "PBE0 began from r²SCAN's result, and ran on a coarser k-mesh. Its energy is corrected to the usual mesh by the change that r²SCAN shows between the two, which in a metal leaves it uncertain by 5 to 20 meV per atom.", "The hcp Co that was compared keeps the crystal's symmetry. In our tests in HSE06, a state of its d orbitals with lower symmetry lay up to 0.11 eV per atom below that, though still above fcc Co."], "values": {"volume_Å3_per_atom": 11.79, "density_g_per_cm3": 8.57, "formation_energy_eV_per_atom": -0.259, "band_gap_eV": 0.0, "magnetic_order": "ferromagnetic", "net_spin_moment_μB_per_formula_unit": 5.56, "largest_atomic_spin_moment_μB": 3.2}, "structure": {"cell": {"a": 5.735}, "sites": [["Co", "8c", 0.25, 0.25, 0.25], ["Fe", "4a", 0, 0, 0], ["Ga", "4b", 0.5, 0.5, 0.5]], "relaxed_in": "PBE0", "starting_structure": "a measured one from the Crystallography Open Database", "before_relaxation": {"space_group": "Fm-3m", "cell": {"a": 5.737}, "sites": [["Co", "8c", 0.25, 0.25, 0.25], ["Fe", "4a", 0, 0, 0], ["Ga", "4b", 0.5, 0.5, 0.5]]}}, "measured": ["Measured at an unlisted temperature: a = 5.737 Å (Buschow et al., Journal of Magnetism and Magnetic Materials 38, 1, 1983; COD 1524168). The relaxed volume is 0.1% smaller."], "notes_on_the_results": {"notes": ["Relaxed Co₂FeGa: space group Fm-3m, 4 atoms in the primitive cell, 11.79 Å³ per atom, 8.57 g/cm³", "Neighbours: Co has 4 Ga at 2.48 Å, 4 Fe at 2.48 Å and 6 Co at 2.87 Å. Fe has 8 Co at 2.48 Å and 6 Ga at 2.87 Å. Ga has 8 Co at 2.48 Å and 6 Fe at 2.87 Å.", "Formation energy: −0.259 eV per atom, from ferromagnetic fcc Co (space group Fm-3m; PBE0 puts this form 130 meV per atom lower than hcp Co), ferromagnetic bcc Fe (space group Im-3m) and α-Ga (space group Cmce).", "Magnetism: ferromagnetic, with a net moment of 5.56 μB per formula unit (μ₀M = 1.375 T). The moments within atomic spheres, whose radii are about 0.4 of each atom's shortest bond and so grow with it, are Co 1.53, Fe 3.20, Ga −0.12 μB. r²SCAN searched the magnetic orders from nine collinear starts, and its best with opposed spins was then relaxed in PBE0 too. In PBE0 that lies 39 meV per Co or Fe atom above parallel spins, give or take 27 on these k-meshes. In r²SCAN itself, the best order with opposed spins lies 150 meV per Co or Fe atom above parallel spins.", "r²SCAN had relaxed the crystal to 11.40 Å³ per atom.", "Band gap (PBE0): none, so it is a metal."]}, "run_times": {"this_calculation": ["r²SCAN single point, 15 runs: from 3 s (4 atoms, 9×9×9 k-mesh, light settings) to 43 s (8 atoms, 864 k-points, spin-polarised) on 4 vCPUs, summing to 4.0 min.", "r²SCAN relaxation, 5 runs (spin-polarised): from 8 s (4 atoms, 9×9×9 k-mesh, 4 steps) to 18 s (8 atoms, 392 k-points, 6 steps) on 4 vCPUs, summing to 70 s.", "r²SCAN relaxation (16 atoms, 210 k-points, spin-polarised, 7 steps): 5 s on one H100 GPU.", "r²SCAN single point, 3 runs (spin-polarised, light settings): from 15 s (4 atoms, 9×9×9 k-mesh) to 1.9 min (8 atoms, 432 k-points) on 4 vCPUs, summing to 2.8 min.", "PBE0 single point, 6 runs (spin-polarised): from 75 s (4 atoms, 8×8×8 k-mesh) to 12 min (8 atoms, 256 k-points) on 16 vCPUs (Intel Xeon), summing to 23 min.", "PBE0 relaxation, 2 runs (spin-polarised, 5 steps): 9.2 min (4 atoms, 8×8×8 k-mesh) and 21 min (8 atoms, 256 k-points) on 16 vCPUs (Intel Xeon).", "Together these used 15 vCPU-hours and 5 s of an H100."]}}